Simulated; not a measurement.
{"formula": "Sc2Zr2Co3", "space_group": "I2_13", "property": "orbital make-up of the electronic states", "method": {"name": "r²SCAN, with Löwdin's projections of the states", "program": "our DFT code", "known_error": "In our tests on 61 crystals, our DFT code and VASP agreed within 0.05 eV on a centre and 1 point on a share nine times in ten, but another choice of orbitals often changes a share by 10 to 60% of itself, and typically moves a centre by 0.1 eV, or by 0.3 for an early metal's d and 0.7 for a metal's p."}, "notes": ["Our DFT code projects the states on free atoms' orbitals, made orthogonal by Löwdin's method, and our own script averages over energy, so counts and shares are approximate.", "A shell's centre is the mean energy of the middle 80% of its filled states, over all its element's atoms, and its marks are the means around their 10% and 90% points. Its count includes its share of the bonds, so a formally empty shell has one too.", "Energies are from the Fermi level, and states are counted down to −12 eV, or −17 for Sc 3d and Zr 4d. A shell may have gaps between its marks, so its centre is a mean and needn't be a level. Weight in a distant band can pull a mark far out, and the centre too.", "Densities of states are of both spins, and are converged to about 5%, except beside narrow peaks and in dips. Those at the Fermi level are averaged over about 0.1 eV, so beside a steep edge they take in its tail.", "The rest of the states lies in shells that aren't named, such as most elements' outer s, or in no orbital, as between the atoms. Most metals' empty p shells aren't projected on, so their neighbours' counts and shares take in part of that weight.", "The d shell of Sc is wide enough to take in part of the neighbours' states, so its weight in the filled states and at the Fermi level can be too high.", "The remaining notes are on the crystal's structure and ground state.", "r²SCAN puts the magnetic metals Cr, Fe and Co too low in energy beside many of their compounds, so one that has been made can seem unstable, most of all where that element is among its competing phases."], "caution": "The crystal's structure or ground state is in some doubt; see the notes after the results.", "values": {"filled_shells": {"Sc 3d": {"electrons_per_atom": 1.9, "centre_eV": -1.97, "lower_mark_eV": -3.5, "upper_mark_eV": -0.5}, "Zr 4d": {"electrons_per_atom": 3.2, "centre_eV": -2.45, "lower_mark_eV": -3.8, "upper_mark_eV": -0.7}, "Co 3d": {"electrons_per_atom": 7.9, "centre_eV": -2.09, "lower_mark_eV": -3.2, "upper_mark_eV": -1.2}}, "states_at_the_fermi_level_per_eV_per_atom": 0.7, "mean_states_per_eV_per_atom_in_ranges_from_the_fermi_level": {"−1.5 to 0 eV": 0.83, "−0.3 to 0 eV": 0.49, "0 to 0.3 eV": 0.79, "0 to 1.5 eV": 1.15}, "shares_at_the_fermi_level_percent": {"Zr 4d": 34, "Co 3d": 28, "Sc 3d": 22, "the rest": 16}, "states_at_the_fermi_level_per_eV_per_atom_of_its_element": {"Sc 3d": 0.53, "Zr 4d": 0.84, "Co 3d": 0.46}}, "structure": {"cell": {"a": 7.842}, "sites": [["Sc", "8a", 0.3126, 0.3126, 0.3126], ["Zr", "8a", 0.0406, 0.0406, 0.0406], ["Co", "12b", 0.2991, 0, 0.25]], "relaxed_in": "r²SCAN", "starting_structure": "a calculated one from the Alexandria database"}, "ground_state": {"method": "r²SCAN", "program": "our DFT code", "energy_above_hull_meV_per_atom": 193, "magnetic_order": "antiferromagnetic", "kind_of_order_is_decided_in_this_method": false}, "notes_on_the_results": {"notes": ["Within 1.5 eV of the Fermi level the density of states, per eV and atom and averaged over about 0.1 eV, is highest (1.83) at the lower end of that range. Within 1.5 eV of the Fermi level it is lowest (0.37) at −0.25 eV.", "The remaining notes are on the crystal's structure and ground state.", "The magnetic order is undecided, since the lowest states are too close to rank with confidence. DFT often gives a metal weak moments that the real one lacks, so this one's may not be real.", "In its magnetic order, a distortion strains the crystal by up to 0.4% and shifts atoms by up to 0.03 Å, which is averaged out in the structure that is given."]}, "run_times": {"this_property": ["Our DFT code, r²SCAN single point with density of states (28 atoms, 144 k-points, 600-point k-mesh for the density of states, spin-polarised): 37 min on 16 vCPUs (AMD EPYC)."]}}